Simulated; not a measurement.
{"series": "Capture at the levels of C_O–Si_Al in α-Al₂O₃", "what_changes": "the charge", "about": "These values are gathered from the members' own records, and the series may have further members that aren't given here. A pair of members is compared in the methods that have both. The methods disagree on it if two put it in opposite orders, each by more than any stated margin, and it's otherwise too close to tell if one is within that margin. Signs are counted likewise. A percentage is null where the mean size is within the margin. Agreement between methods doesn't show that they're right.", "quantities": [{"quantity": "the level above the valence band, in eV", "methods_and_checks": ["DFT, in supercells of 120 to 224 sites, with the screened hybrid HSE06, r²SCAN with 1/ε∞ of exact exchange (DD-r²SCAN), the middle-range hybrid HISS and plain r²SCAN. Each has its own band edges and its own curves, along the line between the two charges' minima. A small v is a vacancy. HSE06's levels passed their lab check, missing 55 measured ones, mostly in Si, Ge and GaN, by 0.13 eV on average (10% of the gap), while HISS's and r²SCAN's failed it. HSE06's differences within a host missed by 0.14 eV, nearly their own mean size, its only three in oxides were about 0.4 eV too shallow, and no gate oxide or silicon nitride was checked."], "members": [{"member": "(+3/+2)", "note": "Its own record has further notes.", "HSE06": 2.23, "DD-r²SCAN": 3.09, "HISS": 2.79, "r²SCAN": 1.23}, {"member": "(+2/+1)", "note": "Its own record has further notes.", "HSE06": 2.46, "DD-r²SCAN": 3.34, "r²SCAN": 1.5}, {"member": "(+1/0)", "HSE06": 3.09, "DD-r²SCAN": 4.23, "HISS": 3.77, "r²SCAN": 2.34}, {"member": "(0/-1)", "HSE06": 4.76, "DD-r²SCAN": 5.99, "HISS": 5.52, "r²SCAN": 4.04}, {"member": "(-1/-2)", "note": "-2 is never the stable charge.", "HSE06": 7.91, "DD-r²SCAN": 8.88, "HISS": 8.57, "r²SCAN": 7.04}]}, {"quantity": "the mean of the two charges' relaxation energies, in eV", "methods_and_checks": ["DFT, in supercells of 120 to 224 sites, with the screened hybrid HSE06, r²SCAN with 1/ε∞ of exact exchange (DD-r²SCAN), the middle-range hybrid HISS and plain r²SCAN. Each has its own band edges and its own curves, along the line between the two charges' minima. A small v is a vacancy. These missed their lab check: 20 in HSE06, mostly in GaN, were too large by 0.17 eV on average (53% of their mean), as an offset and not a factor, though changes within a host were good to 28%."], "members": [{"member": "(+3/+2)", "note": "Its own record has further notes.", "HSE06": 3.34, "DD-r²SCAN": 3.58, "HISS": 3.64, "r²SCAN": 3.11}, {"member": "(+2/+1)", "note": "Its own record has further notes.", "HSE06": 3.54, "DD-r²SCAN": 3.81, "HISS": 3.89, "r²SCAN": 3.28}, {"member": "(+1/0)", "HSE06": 1.47, "DD-r²SCAN": 1.58, "HISS": 1.59, "r²SCAN": 1.42}, {"member": "(0/-1)", "DD-r²SCAN": 1.46, "HISS": 1.46, "r²SCAN": 1.37}, {"member": "(-1/-2)", "note": "-2 is never the stable charge. HSE06's, DD-r²SCAN's, HISS's and r²SCAN's rest on an extended curve.", "HSE06": 2.26, "DD-r²SCAN": 2.48, "HISS": 2.48, "r²SCAN": 2.13}]}, {"quantity": "the classical barrier to capturing an electron, in eV, where the level is in the gap and the curves give one under 2.5", "methods_and_checks": ["DFT, in supercells of 120 to 224 sites, with the screened hybrid HSE06, r²SCAN with 1/ε∞ of exact exchange (DD-r²SCAN), the middle-range hybrid HISS and plain r²SCAN. Each has its own band edges and its own curves, along the line between the two charges' minima. A small v is a vacancy. These missed their lab check: half of 16 in HSE06 were 0.12 to 2.3 eV where the measured activation energy is under 0.09, so a high one doesn't show that the real capture is slow."], "members": [{"member": "(+3/+2)", "note": "Its own record has further notes. HSE06's is 0.1 to 0.4, by where the extension begins. r²SCAN's rests on an extended curve. In HSE06 the range of the electron's barrier includes an extension from a point at which two orbitals seem to mix, which tends to be too high."}, {"member": "(+2/+1)", "note": "Its own record has further notes. HSE06's rests on an extended curve.", "HSE06": 0.01}, {"member": "(+1/0)", "note": "HSE06's rests on an extended curve."}, {"member": "(0/-1)"}, {"member": "(-1/-2)", "note": "-2 is never the stable charge. HSE06's rests on an extended curve."}]}, {"quantity": "the classical barrier to capturing a hole, in eV, where the level is in the gap and the curves give one under 2.5", "methods_and_checks": ["DFT, in supercells of 120 to 224 sites, with the screened hybrid HSE06, r²SCAN with 1/ε∞ of exact exchange (DD-r²SCAN), the middle-range hybrid HISS and plain r²SCAN. Each has its own band edges and its own curves, along the line between the two charges' minima. A small v is a vacancy. These missed their lab check: half of 16 in HSE06 were 0.12 to 2.3 eV where the measured activation energy is under 0.09, so a high one doesn't show that the real capture is slow."], "members": [{"member": "(+3/+2)", "note": "Its own record has further notes.", "HSE06": 0.01, "HISS": 0.09}, {"member": "(+2/+1)", "note": "Its own record has further notes.", "HSE06": 0.08, "r²SCAN": 0.01}, {"member": "(+1/0)"}, {"member": "(0/-1)"}, {"member": "(-1/-2)", "note": "-2 is never the stable charge. HSE06's is over 2.5."}]}]}